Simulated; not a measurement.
{"formula": "CuTaS3", "space_group": "Pnma", "property": "band gap", "method": {"name": "HSE06, without phonons or spin–orbit coupling, but for the values that name the coupling", "program": "dft", "known_error": "In our tests on nine compounds of Cu with an early transition metal, HSE06 was usually too wide, by 0.3 eV on average, and in two such oxides of Ag it was within 0.25."}, "notes": ["HSE06's band edges were sought on its k-mesh, at points where the ground state's bands lie at or near their edges, and where its own levels pointed to a narrower gap. So a place that symmetry doesn't fix is usually taken from those bands, and is only rough.", "The change that spin–orbit coupling makes to the gap is from HSE06 made self-consistent with it.", "Coordinates of k are in the reciprocal axes of the conventional cell."], "structure": {"cell": {"a": 9.555, "b": 3.509, "c": 11.871}, "sites": [["Cu", "4c", 0.2289, 0.25, 0.2138], ["Ta", "4c", 0.3937, 0.25, 0.8679], ["S", "4c", 0.2765, 0.25, 0.4011], ["S", "4c", 0.4196, 0.25, 0.0985], ["S", "4c", 0.4164, 0.25, 0.6765]], "relaxed_in": "r²SCAN", "starting_structure": "a measured one from the Crystallography Open Database"}, "values": {"band_gap_eV": 1.15, "gap_type": "indirect", "valence_top_at": "near k = (0, 0.06, 0)", "conduction_bottom_at": "near k = (0, 0, 0.31)", "least_direct_gap_eV": 1.19, "least_direct_gap_at": "Γ", "band_gap_with_spin_orbit_eV": 1.15, "least_direct_gap_with_spin_orbit_eV": 1.19}, "measured": ["The measured optical gap is about 1 eV, at an unstated temperature, by diffuse reflectance, on a powder, taken here to be of the form with space group Pnma (Heo et al., Chemistry of Materials, 2017).", "A measured optical gap includes the effect of vibrations, which usually narrow it, by as much as 1 eV in the widest gaps. The exciton's binding lowers it too, and only some calculations include that. It can lie above a calculated one where the gap is indirect or forbidden, or where it is read from a Tauc plot, which depends on the kind of transition that is assumed.", "Measured: band gap 1.24 eV (photoluminescence).", "Measured: optical gap 1.0 eV (roughly, at an unstated temperature, by diffuse reflectance, on a powder)."], "ground_state": {"method": "r²SCAN", "program": "dft", "energy_above_hull_meV_per_atom": 0, "band_gap_eV": 0.62, "band_gap_with_spin_orbit_eV": 0.61, "magnetic_order": "none"}, "notes_on_the_results": {"notes": ["At their nearest, the two edges' k-points lie 0.20 Å⁻¹ apart."]}, "run_times": {"this_property": ["HSE06 single point with band energies (20 atoms, 48 k-points, bands at 3 k-points): 35 s on 32 vCPUs (AMD EPYC).", "HSE06 single point with band energies (20 atoms, 12 k-points, bands at 3 k-points): 21 s on 16 vCPUs (AMD EPYC).", "HSE06+SOC single point with band energies (20 atoms, 12 k-points, bands at 3 k-points): 5.2 min on 32 vCPUs (AMD EPYC).", "Together these used 3.2 vCPU-hours."]}}